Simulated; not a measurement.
{"property": "core-level binding energies and their shifts (XPS)", "surface": "bare CoSi₂(111), ending in a Si–Co–Si trilayer", "species": "CO2 (carbon dioxide), adsorbed whole. Its C is bonded to 1 Co of the surface; 2 of its O are each bonded to 1 Si of the surface.", "structure_from": "r²SCAN+rVV10 in our DFT code relaxed it, after a search with a learned potential. It's the lowest structure found in which the adsorbate stays whole, and its reactions, which may lead lower, weren't searched for. In that functional it lies at -0.96 eV from the clean slab and the free adsorbate.", "series": ["Core levels after adsorption of oxidants on bare CoSi₂(111), ending in a Si–Co–Si trilayer, changing the oxidant", "Core levels after adsorption of CO2 on bare silicides and aluminides, changing the compound"], "slab": "The slab was cut from the bulk crystal, with 3 Si–Co–Si trilayers. The lowest is held at the bulk's places. Here its cell has 54 Si, 27 Co, 2 O and C in all, on 1.10 nm², which makes 0.91 of the added species per nm².", "definition": "A binding energy is the energy that takes one electron out of that atom's core shell, with the other electrons relaxed and the nuclei held, as in the main line of an X-ray photoelectron spectrum (XPS). It counts from the Fermi level. For a shift from a gas, the clean face's work function is added. A shift is this line less the other, so that a positive one is a higher binding energy. Its initial-state part is the change in the depth of the shell's Kohn–Sham level without a hole, and its final-state part is the rest, which is negative where the hole is better screened. Satellites, multiplets and vibrations are left out.", "method": "Plane-wave PAW DFT in VASP 6.6.1, in r²SCAN, RPBE and PBEsol, all on that one structure, with a cutoff of 450 eV, real-space projectors, Gaussian smearing of 0.15 eV, a shifted 3×3 mesh, and the Coulomb kernel cut off across the vacuum. The PAW files are Si_GW, Co, O and C. Each energy is the difference of two self-consistent total energies, with and without the hole (ΔSCF). The hole is spherical and has no spin, and the rest of the core is frozen. The runs have no spin. The electron goes to the Fermi level. Our own classical correction, for a charge and its mirror image with the calculated dipole, takes out the repulsion of the hole's periodic images. Charges are Bader's, from critic2, and count the hole's own. They're only a rough guide to a shift, since a hole makes its atom's basin swell, and the border between two atoms of one element moves easily. So a species' gain of Bader electrons overstates what the hole draws from the slab, most of all where its atom is bonded to the surface. A bond here is a distance within about 0.4 Å of the sum of two covalent radii.", "scale": "The calculation gives only differences, so each functional is made to match one measured line of each element, which no shift depends on: O 1s at 539.9 eV in H2O gas (as given by Ozaki et al., 2016); C 1s at 290.84 eV in CH4 gas (as given by Wang and Chong, 2025); Co 2p3/2 at 778.06 eV from the Fermi level in CoTe₂ (as given by Shelke et al., 2025); Si 2p3/2 at 107.1 eV in SiH4 gas (our estimate from the 107.3 eV that Ozaki et al., 2016 give for Si 2p, which we take for the doublet's centre).", "known_errors": "Our lab check was on faces of metals, clean and with atoms or small molecules. r²SCAN missed 19 measured shifts of the substrate's own top atoms by 0.07 eV on average, or 20% of their mean size (RPBE by 0.06 eV and PBEsol by 0.06 eV), and by 0.1 at most, and had the right sign in 15 of the 15 of 0.2 eV or more. It missed 34 binding energies by 0.20 eV on average, or 0.05% (RPBE by 0.26 eV and PBEsol by 0.27 eV), and by 0.7 at most. In a change of those from one species or surface to another it missed by 0.29 eV, or 23% of the changes' mean size. That met our own marks. It had no case like this one, with such a species on this sort of substrate, so these values' errors may be larger. The scale of Co is set in a metallic crystal, and carries over to other materials less well. On such scales r²SCAN's binding energies of gases were off from measurements by -0.1 to +0.1 eV for Sn, -1.2 to -0.3 eV for Ti, -1.1 to -0.3 eV for Cr, +0.3 to +0.4 eV for Fe and +0.2 to +0.9 eV for Co (at most 0.3%), and no other element was tested. A distance between such a line and another element's has that error too, and shifts between like compounds should be surer. On the molecules by which we chose the PAW files, r²SCAN's shifts differed on average from those of all-electron PySCF, whose whole core relaxes, by 0.03 eV for O (2%; 8 molecules; 0.05 eV in the final-state part alone), 0.05 eV for C (1%; 10 molecules; 0.03 eV in the final-state part alone), 0.04 eV for Co (5%; 2 molecules; 0.17 eV in the final-state part alone) and 0.18 eV for Si (7%; 6 molecules; 0.11 eV in the final-state part alone). In tests on Al, Cu or Ru, a line moved by 0.02 eV on average and 0.07 at most with the holes twice as far apart, at the same coverage (6 holes, in PBEsol); by 0.01 eV on average and 0.02 at most with a finer k-mesh (6 holes, in PBEsol); by 0.04 eV on average and 0.14 at most with a cutoff of 600 eV and exact projectors (6 holes, in r²SCAN). At the top of a tall species the holes' distance moved one by 0.11 eV. No thicker slab of a metal was tested. No shift of a surface species from a free molecule was checked against measurements, and such a one also has the error of the face's vacuum level. The lines are for this coverage, and include the field of the species in the other cells. In three PBEsol tests outside metals, a quarter of the coverage moved a line by 0.14 to 0.37 eV, or 14 to 27% of the species' change to the vacuum level. A line also depends on its structure: bonds 0.02 Å shorter moved one molecule's Hf 4f by 0.22 eV.", "substrate": {"about": "Its own lines are of a hole in a supercell of 81 atoms of the bulk crystal, at the slab's calculated lattice. The scales' crystals have lattices of their own, so even a pure metal's line can differ a little from the one that sets its scale.", "binding_energy_eV": {"Co 2p3/2": {"r²SCAN": 778.54, "RPBE": 778.61, "PBEsol": 778.59}, "Si 2p3/2": {"r²SCAN": 99.39, "RPBE": 99.5, "PBEsol": 99.58}}, "clean_face's_work_function_eV": {"r²SCAN": 5.29, "RPBE": 5.06, "PBEsol": 5.2}, "work_function_with_the_species_in_r²SCAN_eV": 5.39}, "lines": [{"line": "O 1s", "atom": "O1", "which_is": "O in CO2, bonded to C, and to Si of the surface", "atoms_like_it_with_itself": 2, "bond_lengths_ang": {"C": [1.31], "surface Si": [1.8]}, "height_over_the_clean_face's_outermost_heavy_atom_ang": 1.6, "binding_energy_eV": {"r²SCAN": 531.61, "RPBE": 531.6, "PBEsol": 531.74}, "shifts": [{"from": "free CO2's O bonded to C", "eV": {"r²SCAN": -4.54, "RPBE": -4.6, "PBEsol": -4.48}, "initial-state_part_in_r²SCAN_eV": -0.17, "final-state_part_in_r²SCAN_eV": -4.37}], "in_r²SCAN": {"bader_charge_without_and_with_the_hole_e": [-1.32, -0.82], "species'_gain_of_bader_electrons_with_the_hole": 0.65, "correction_for_the_hole's_images_already_included_eV": -0.01}}, {"line": "C 1s", "atom": "C2", "which_is": "C in CO2, bonded to 2 O, and to Co of the surface", "atoms_like_it_with_itself": 1, "bond_lengths_ang": {"O": [1.3, 1.31], "surface Co": [1.85]}, "height_over_the_clean_face's_outermost_heavy_atom_ang": 1.1, "binding_energy_eV": {"r²SCAN": 286.62, "RPBE": 286.49, "PBEsol": 286.67}, "shifts": [{"from": "free CO2's C bonded to 2 O", "eV": {"r²SCAN": -5.72, "RPBE": -5.61, "PBEsol": -5.51}, "initial-state_part_in_r²SCAN_eV": -0.03, "final-state_part_in_r²SCAN_eV": -5.69}], "in_r²SCAN": {"bader_charge_without_and_with_the_hole_e": [1.22, 0.23], "species'_gain_of_bader_electrons_with_the_hole": 1.03, "correction_for_the_hole's_images_already_included_eV": 0.0}}, {"line": "Co 2p3/2", "atom": "Co3", "which_is": "surface Co bonded to 7 Si, and to C of the species", "atoms_like_it_with_itself": 1, "bond_lengths_ang": {"Si": "2.28 to 2.34", "species C": [1.85]}, "height_over_the_clean_face's_outermost_heavy_atom_ang": -0.7, "binding_energy_eV": {"r²SCAN": 778.89, "RPBE": 778.93, "PBEsol": 778.91}, "shifts": [{"from": "the substrate's own line", "eV": {"r²SCAN": 0.35, "RPBE": 0.32, "PBEsol": 0.32}, "initial-state_part_in_r²SCAN_eV": 0.36, "final-state_part_in_r²SCAN_eV": -0.01}], "in_r²SCAN": {"bader_charge_without_and_with_the_hole_e": [-0.97, -0.74], "correction_for_the_hole's_images_already_included_eV": 0.0}}, {"line": "Si 2p3/2", "atom": "Si4", "which_is": "surface Si bonded to 3 Co and 2 Si, and to O of the species", "atoms_like_it_with_itself": 1, "bond_lengths_ang": {"Co": [2.23, 2.27, 2.33], "Si": [2.6, 2.62], "species O": [1.8]}, "height_over_the_clean_face's_outermost_heavy_atom_ang": 0.0, "binding_energy_eV": {"r²SCAN": 99.76, "RPBE": 99.81, "PBEsol": 99.9}, "shifts": [{"from": "the substrate's own line", "eV": {"r²SCAN": 0.37, "RPBE": 0.32, "PBEsol": 0.33}, "initial-state_part_in_r²SCAN_eV": 0.38, "final-state_part_in_r²SCAN_eV": -0.01}], "in_r²SCAN": {"bader_charge_without_and_with_the_hole_e": [1.12, 0.3], "correction_for_the_hole's_images_already_included_eV": 0.0}}, {"line": "Si 2p3/2", "atom": "Si5", "which_is": "surface Si bonded to 3 Co and Si, and to O of the species", "atoms_like_it_with_itself": 1, "bond_lengths_ang": {"Co": [2.23, 2.27, 2.34], "Si": [2.59], "species O": [1.8]}, "height_over_the_clean_face's_outermost_heavy_atom_ang": 0.0, "binding_energy_eV": {"r²SCAN": 99.75, "RPBE": 99.81, "PBEsol": 99.9}, "shifts": [{"from": "the substrate's own line", "eV": {"r²SCAN": 0.36, "RPBE": 0.31, "PBEsol": 0.32}, "initial-state_part_in_r²SCAN_eV": 0.38, "final-state_part_in_r²SCAN_eV": -0.02}], "in_r²SCAN": {"bader_charge_without_and_with_the_hole_e": [1.12, 0.3], "correction_for_the_hole's_images_already_included_eV": 0.0}}], "agreement_of_the_functionals": {"shifts_whose_sign_they_agree_on": 5, "shifts_whose_sign_they_disagree_on": 0, "their_mean_span": "0.09 eV, or 4% of the shifts' mean size"}, "clean_face's_top_atoms'_binding_energies_in_r²SCAN_eV": ["Si bonded to 3 Co and 3 Si, 0.0 Å deep: 98.54", "Co bonded to 7 Si, 0.7 Å deep: 778.24", "Si bonded to 4 Co and 3 Si, 1.4 Å deep: 99.23", "Si bonded to 4 Co, 2.9 Å deep: 99.33"], "structure": {"about": "In Å, with z along the outward normal. The atoms with lines are numbered, and the rest of the species and the slab's nearest atoms follow.", "cell_ang": [[11.259, 0.0, 0.0], [-5.629, 9.75, 0.0], [0.0, 0.0, 20.0]], "atoms": ["O1 0.00 0.00 0.00", "C2 -1.13 0.36 -0.55", "Co3 -1.13 0.96 -2.30", "Si4 0.81 -0.15 -1.61", "Si5 -3.07 -0.15 -1.60", "O -2.25 0.00 0.00", "Co 2.63 0.94 -2.30", "Co -4.88 0.94 -2.30", "Co 0.76 -2.29 -2.35", "Co -3.01 -2.29 -2.35", "Si -1.13 3.14 -1.65", "Si 0.76 2.03 -3.06", "Si -3.01 2.03 -3.06", "Si -1.12 -1.21 -3.07", "Si -1.13 0.95 -4.63", "Si -4.91 -1.23 -3.07", "Si 2.66 -1.23 -3.06"]}, "run_times": ["the ground state of a slab in VASP, in PBEsol and then RPBE and then r²SCAN (84 atoms): 1,257 s on 16 vCPUs (AMD EPYC).", "a core hole of a slab in VASP, in PBEsol and then RPBE and then r²SCAN, 5 runs (84 atoms): 1,120 to 1,981 s each on 16 vCPUs (AMD EPYC, Intel Xeon)."]}